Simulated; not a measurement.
{"formula": "Cs2Se3", "space_group": "Cmc2_1", "property": "Seebeck coefficient against doping and temperature", "of": {"carriers": "holes"}, "method": {"name": "Boltzmann equation at a constant relaxation time, on HSE06's bands with spin–orbit coupling, as our own script fitted them to its levels and r²SCAN's", "program": "The DFT code and BoltzTraP2 26.3.1", "known_error": "In our only tests with gaps over 1 eV in r²SCAN, on three oxides and TiCoSb, whose gaps reach 2.2 eV, it fell short of all 14 measured coefficients, typically by a third. Our checks add no k-points between the lines that a note describes, so a value can occasionally be off by several times what they show, above all where many bands cross near an edge, as in a supercell."}, "notes": ["Each mass is that of one parabolic band with as many holes and the same conductivity or Seebeck coefficient.", "The values without an axis are for grains of all orientations side by side.", "While one sign of carrier conducts, the coefficient depends on how the relaxation time changes with energy, and not on its length. The second set of values has scattering in proportion to the density of states, which in doped crystals missed measurements by more, nearly always falling short, and sometimes had the wrong sign.", "The highest power factor is sought among the dopings of 10¹⁷ to 10²¹ per cm³ that give the coefficient the carriers' own sign, and leave the Fermi level within 0.5 eV of the gap.", "Doping only moves the Fermi level in the static crystal's bands, which is crude at 10²¹ per cm³. Phonon drag and polarons are left out, and whether the crystal can be so doped or so heated isn't calculated."], "caution": "The crystal's structure or ground state is in some doubt; see the notes after the results.", "values": {"net_doping_per_cm3": [1e+18, 1e+19, 1e+20, 1e+21], "seebeck_coefficient_microvolt_per_K": {"300 K": [678, 480, 285, 110], "600 K": [750, 552, 354, 158], "900 K": [771, 578, 380, 179]}, "seebeck_coefficient_with_scattering_by_density_of_states_microvolt_per_K": {"300 K": [600, 403, 211, 53], "600 K": [702, 504, 307, 121], "900 K": [678, 550, 353, 159]}, "seebeck_coefficient_by_axis_microvolt_per_K": {"a": {"300 K": [662, 464, 269, 96], "600 K": [748, 550, 352, 162], "900 K": [773, 585, 387, 190]}, "b": {"300 K": [659, 461, 266, 89], "600 K": [740, 542, 344, 152], "900 K": [771, 575, 376, 178]}, "c": {"300 K": [690, 492, 297, 118], "600 K": [753, 555, 356, 157], "900 K": [770, 575, 376, 173]}}, "conductivity_over_relaxation_time_1e18_per_ohm_m_s": {"300 K": [0.0069, 0.069, 0.66, 4.9], "600 K": [0.0039, 0.039, 0.38, 3.2], "900 K": [0.0027, 0.027, 0.27, 2.4]}, "conductivity_over_relaxation_time_by_axis_1e18_per_ohm_m_s": {"a": {"300 K": [0.0069, 0.068, 0.65, 4.2], "600 K": [0.0036, 0.036, 0.35, 2.9], "900 K": [0.0025, 0.025, 0.25, 2.2]}, "b": {"300 K": [0.0021, 0.021, 0.2, 1.3], "600 K": [0.001, 0.01, 0.1, 0.81], "900 K": [0.00069, 0.0069, 0.068, 0.59]}, "c": {"300 K": [0.012, 0.12, 1.2, 9.2], "600 K": [0.0072, 0.072, 0.7, 6.0], "900 K": [0.005, 0.05, 0.49, 4.3]}}, "undoped_seebeck_coefficient_microvolt_per_K": {"900 K": -876}, "undoped_seebeck_coefficient_with_scattering_by_density_of_states_microvolt_per_K": {"900 K": -928}, "undoped_seebeck_coefficient_by_axis_microvolt_per_K": {"a": {"900 K": -931}, "b": {"900 K": null}, "c": {"900 K": -804}}, "undoped_conductivity_over_relaxation_time_1e18_per_ohm_m_s": {"900 K": 0.00061}, "undoped_conductivity_over_relaxation_time_by_axis_1e18_per_ohm_m_s": {"a": {"900 K": 0.0011}, "b": {"900 K": null}, "c": {"900 K": 0.00066}}, "undoped_carriers_of_each_sign_per_cm3": {"900 K": 1.2e+16}, "fermi_level_below_the_valence_band_top_eV": {"300 K": [-0.14, -0.08, -0.02, 0.06], "600 K": [-0.35, -0.23, -0.11, 0.02], "900 K": [-0.58, -0.4, -0.22, -0.03]}, "conductivity_mass_in_electron_masses": {"300 K": [4.1, 4.1, 4.2, 5.8], "600 K": [7.2, 7.2, 7.3, 8.7], "900 K": [10, 10, 11, 12]}, "seebeck_mass_in_electron_masses": {"300 K": [4.2, 4.2, 4.2, 4.0], "600 K": [3.7, 3.7, 3.6, 3.3], "900 K": [3.0, 3.0, 3.0, 2.7]}, "highest_power_factor_over_relaxation_time_1e10_W_per_m_K2_s": {"300 K": 7.3, "600 K": 8.5, "900 K": 7.6}, "doping_at_that_power_factor_per_cm3": {"300 K": 4e+20, "600 K": 7e+20, "900 K": 8e+20}, "seebeck_coefficient_at_that_power_factor_microvolt_per_K": {"300 K": 176, "600 K": 194, "900 K": 199}, "gap_of_these_bands_eV": 1.63}, "structure": {"cell": {"a": 7.907, "b": 11.497, "c": 8.147}, "sites": [["Cs", "4a", 0, 0.076, 0], ["Cs", "4a", 0, 0.4052, 0.2213], ["Se", "4a", 0, 0.2877, 0.6777], ["Se", "8b", 0.2375, 0.3328, 0.8463]], "relaxed_in": "r²SCAN+rVV10", "starting_structure": "a measured one from the Crystallography Open Database"}, "ground_state": {"method": "r²SCAN+rVV10", "program": "dft", "energy_above_hull_meV_per_atom": 0, "magnetic_order": "none"}, "notes_on_the_results": {"notes": ["The bands are r²SCAN's, corrected by a fit to HSE06's own levels at 37 k-points. Near the edges the fit misses a point that is left out of it by about 3 meV, on average.", "The bands have a gap of 1.63 eV, against a gap of 1.02 eV in r²SCAN with spin–orbit coupling.", "Within 0.3 eV of their top, the valence bands have maxima at a point near k = (0.65, 0.02, 0) (2 valleys, in one spin–orbit branch), at a point near k = (0.6, 0, 0) (2 valleys, in one spin–orbit branch, 0.02 eV lower), at a point near k = (0, 0, 0.33) (2 valleys, in one spin–orbit branch, 0.07 eV lower), at the zone-boundary point k = (0, 0, 0.5) (one valley, in one spin–orbit branch, 0.11 eV lower) and further off at other points. Here k is in the reciprocal axes of the conventional cell. Valleys with a barrier of under 15 meV between them count as one. Where the coupling parts the spins, a valley that is named for a point may lie beside it. Where two bands cross, the interpolation can make the crossing look like a valley.", "The sums count the calculated bands' states within 1.2 eV of the band edges, with BoltzTraP2's limit on the Fermi function's argument (fd._FD_XMAX) set to 60. For the second set, our script finds the mean squared velocity at each energy in bins of 0.005 meV, on up to eight randomly shifted k-meshes.", "BoltzTraP2 interpolated the bands from 595 k-points that symmetry leaves distinct, and misses further points near the edges by about 1 meV. The crystal's lattice planes lie up to 8.1 Å apart, so each k-point near a band edge was put on a line of 16 across the zone, at right angles to those planes. As a check, the sums were repeated with lines of half as many, and with a Fourier series that is smoother from one line to the next, each time with other random shifts. That changes the given tables of Seebeck coefficients and conductivities by 3% or less, with a coefficient's size taken as at least 86 μV/K and at most 500. Any that it changes by over 5%, or doesn't give, is null, as is an axis's coefficient wherever its conductivity is. So is any mass or power factor that rests on one, or itself changes by over 10%, or whose best doping isn't settled.", "At 900 K and light doping, the undoped crystal's own electrons and holes shrink the second set's values. Those values then hang on the gap.", "The undoped values hang on the gap, and the coefficient above all on the assumption that electrons and holes have the same relaxation time. At 900 K they hold only for a perfect crystal, since a real one's defects can outnumber so few carriers. At 300 and 600 K so few carriers cross the gap that they aren't given.", "The remaining notes are on the crystal's structure and ground state.", "At its size, the gap in r²SCAN+rVV10 is typically 20 to 40% too narrow, by our tests, and can be under half the real one."]}, "run_times": {"this_property": ["r²SCAN single point, 2 runs (10 atoms): 20 s (36 k-points) and 43 s (128 k-points) on 4 vCPUs.", "r²SCAN single point with band energies, 2 runs (10 atoms, 36 k-points): 11 s (bands at 11 k-points) and 25 s (bands at 46 k-points) on 4 vCPUs.", "r²SCAN+SOC single point with band energies, 6 runs (10 atoms, 36 k-points): from 20 s (bands at 7 k-points) to 75 s (bands at 76 k-points) on 16 vCPUs, summing to 3.8 min.", "Gaussian-process model of a hybrid's correction to the bands, 3 runs: 2 s each on 4 vCPUs, summing to 6 s.", "HSE06+SOC single point with band energies, 3 runs (10 atoms, 16 k-points, light settings): from 89 s (bands at 9 k-points) to 2.0 min (bands at 12 k-points) on 32 vCPUs (AMD EPYC), summing to 5.2 min.", "r²SCAN+SOC single point with band energies, 4 runs (10 atoms, 36 k-points): from 1.7 min to 2.3 min (both of those: bands at 99 k-points) on 16 vCPUs (Intel Xeon), summing to 8.1 min.", "BoltzTraP2, band interpolation and Boltzmann transport, 3 runs (10 atoms, 14 bands): from 15 s (455 irreducible k-points) to 21 s (595 irreducible k-points) on 4 vCPUs (AMD EPYC), summing to 52 s.", "BoltzTraP2, band interpolation and search for valleys (10 atoms, 14 bands, 204 irreducible k-points): 5 s on 4 vCPUs (AMD EPYC).", "Together these used 6.1 vCPU-hours."]}}